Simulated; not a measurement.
{"formula": "K2BaCdP2", "space_group": "Pmc2_1", "property": "spin–orbit splittings at the band edges", "method": {"name": "r²SCAN with spin–orbit coupling", "program": "dft", "known_error": "In our tests on 11 semiconductors with no atom heavier than tellurium, r²SCAN's split-off energies were typically 5% under the measured ones (in Carrier and Wei, arXiv:cond-mat/0403409), while its gaps are usually too narrow, and its spin splittings have had only one test against measurement (Sakano et al., arXiv:1205.3005)."}, "notes": ["The bands, and so the gap, were made self-consistent with spin–orbit coupling, with no atom moved.", "Coordinates of k are in the reciprocal axes of the conventional cell."], "caution": "The crystal's structure or ground state is in some doubt; see the notes after the results.", "values": {"r²SCAN_gap_without_the_coupling_eV": 0.77, "r²SCAN_gap_with_the_coupling_eV": 0.77, "valence_top_at": "near k = (0.01, 0.5, 0.01)", "conduction_bottom_at": "Γ", "valence_spin_splitting_meV": 5, "valence_spin_splitting_coefficient_α_eV_Å": 0.19, "conduction_spin_splitting_meV": 0, "conduction_spin_splitting_coefficient_α_eV_Å": 0.07}, "structure": {"cell": {"a": 4.659, "b": 9.167, "c": 7.937}, "sites": [["K", "2a", 0, 0.1635, 0], ["K", "2b", 0.5, 0.0745, 0.3273], ["Ba", "2a", 0, 0.4407, 0.3485], ["Cd", "2b", 0.5, 0.3171, 0.692], ["P", "2a", 0, 0.1787, 0.6088], ["P", "2b", 0.5, 0.3925, 0.0508]], "relaxed_in": "r²SCAN+rVV10", "starting_structure": "a calculated one, made by putting other elements into a structure from the Materials Project or the Crystallography Open Database and relaxing it with the learned potential PET-OMat"}, "ground_state": {"method": "r²SCAN+rVV10", "program": "dft", "energy_above_hull_meV_per_atom": 0, "magnetic_order": "none"}, "notes_on_the_results": {"notes": ["Without the coupling, neither edge is a threefold level that lies clear of the other bands, so no split-off energy is given.", "Spins at the valence edge: the band's two branches lie 5.2 meV apart. The edge lies 0.016 Å⁻¹ from the zone-boundary point k = (0, 0.5, 0), where time reversal makes them meet, and 1.1 meV higher than the band there. Near that point they part by 2αk, with a linear coefficient α of 0.19 eV Å along [1 0 0] and next to nothing across it. The spins keep mostly to one axis, along [0 1 0]. Their component along it makes up 100% of their squared length, with each direction of k weighted by its splitting squared. Rashba's pattern makes up 53% of the spins' squared length, with the same weights.", "Spins at the conduction edge: the band's two branches lie within 1 meV of each other. Near Γ they part by 2αk, with a linear coefficient α of 0.07 eV Å along [1 0 0], under 0.05 along [0 1 0], and next to nothing at right angles to both. The spins circle round the point at right angles to k, in Rashba's pattern. Their component along any one axis makes up at most 85% of their squared length, with each direction of k weighted by its splitting squared. Rashba's pattern makes up 86% of the spins' squared length, with the same weights.", "The remaining notes are on the crystal's structure and ground state.", "At its size, the gap in r²SCAN+rVV10 is typically 20 to 40% too narrow, by our tests, and can be under half the real one."]}, "run_times": {"this_property": ["r²SCAN single point, 2 runs (12 atoms): 19 s (45 k-points) and 34 s (108 k-points) on 4 vCPUs (Intel Xeon).", "r²SCAN single point with band energies (12 atoms, 72 k-points, bands at 88 k-points): 26 s on 16 vCPUs (Intel Xeon).", "r²SCAN single point with band energies (12 atoms, 72 k-points, bands at 8 k-points): 34 s on 4 vCPUs (Intel Xeon).", "r²SCAN+SOC single point with band energies (12 atoms, 54 k-points, with a search for the band edges over many further k-points): 97 s on 16 vCPUs (Intel Xeon).", "Together these used 39 vCPU-minutes."]}}